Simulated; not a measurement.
{"material": "amorphous SiO₂/largely crystalline HfO₂ with an oxide layer of 75% Al and 25% Eu", "family": "dipole layers between amorphous silica and largely crystalline hafnia", "design": {"dopant": "Eu", "codopant": "Al", "share": 75}, "added_cations_1e14_per_cm2": {"Al": 5.44, "Eu": 1.81}, "method": "Learned potentials made this structure. NEP89 quenched the two films, and PET-MAD relaxed them, and then, with every mass set to 25 u, melted the middle of the stack at 5000 K, held it at 3200 K for 4.5 ps, cooled it to 1400 K in 9 ps and then to 100 K, and relaxed it. r²SCAN in VASP at 420 eV (PAW, Γ point, dipole correction) then relaxed it for up to 12 steps, towards 0.12 eV/Å. Atoms tagged 0 stayed where the potentials put them, and those tagged 2 moved as one body. A threshold shift is the vacuum step of a blank, which is the same stack with a layer of HfO₂, less this stack's. The learned potential is poor for open 4f shells, so it melted Y in place of Eu, and only the DFT relaxation tells the two apart. There Eu is trivalent, with its 4f electrons held in the core, so their levels are left out of the gap. Our DFT code has no PAW file of Eu, Gd or Yb with 4f in the core, so VASP calculated these cells. The undoped ones are our DFT code's.", "check_against_measurements": "This method missed its check: for six elements, differences between mean shifts were 0.32 V off, where 0.25 was allowed and predicting no change gives 0.44. That supports a large change's direction, and not its size. The other quantities are unchecked. Measured with Al alone, in other stacks: +40 mV for each 10¹⁴/cm² (Suarez-Segovia et al., IEEE Electron Device Letters), and +0.12 V for 0.56 nm of its oxide (Zheng et al., IEEE Transactions on Electron Devices, 2022). No measured shift was compared for Eu.", "limits": "There is no silicon channel, gate metal or fixed charge, and the layer was put at the interface by hand. The potentials have no explicit long-range electrostatics. PET-MAD's energies favour large dipoles more than r²SCAN's do, so it probably exaggerates differences between layers. The slab's free faces can set its gap. The melt's height is fixed by an assumed volume for each oxide, which the added thickness mostly repeats.", "note": "This is one small glass. Its step scatters from glass to glass by 0.6 to 1.2 V, depending on the layer, so only the mean of many is a prediction. A state's shares are of its weight inside VASP's PAW spheres, and another division would give other shares.", "zero_of_the_shifts": "The blank only adds HfO₂ to HfO₂, which should shift nothing, yet its vacuum step lies 0.26 ± 0.05 V from that of the stack with no layer, for an unknown cause. So the zero of these shifts is unsure by about that much, and those from the blank were mostly more negative than the measured ones.", "threshold_shift_of_all_cells_V": {"mean": 0.061, "standard_error": 0.088, "cells": 125, "mean_from_the_stack_with_no_layer": 0.329}, "r2SCAN": {"vacuum_step_hafnia_less_silica_eV": -3.558, "slab_gap_eV": 1.294, "highest_filled_state_shares": {"O": 0.98, "Si": 0.02, "Hf": 0.0, "Al": 0.0, "Eu": 0.0}, "lowest_empty_state_shares": {"O": 0.15, "Si": 0.0, "Hf": 0.85, "Al": 0.0, "Eu": 0.0}, "threshold_shift_V": 2.268, "largest_force_left_eV_per_angstrom": 0.313, "dopants": {"Al": {"effective_coordination_number": 4.09, "oxygen_bond_angstrom": 1.78, "share_of_its_oxygens_on_Si": 0.52, "share_of_its_oxygens_on_Hf": 0.38}, "Eu": {"effective_coordination_number": 5.13, "oxygen_bond_angstrom": 2.304, "share_of_its_oxygens_on_Si": 0.18, "share_of_its_oxygens_on_Hf": 0.73}}, "Si_O_Si_bridges": 41, "oxygens_on_one_Si": 14, "O_O_bonds": 0}, "structure_from_the_learned_potentials": {"cell_angstrom": [10.5, 10.5, 29.0], "elements": "O Si O Si O O O Si Si Si Si O O O O O O O Si O O O O O O O O Si Si O O O Si Si Si Si O O O O O Si O Si Si O O Si O O O Si Si Si O O Si O O O O O O O O O O Si Si O O Si O O O Hf Hf O O O O Hf Hf O O Hf O O O Hf Hf O Hf O O O O O O Hf Hf Hf O Hf Hf O O O O O O O O O Hf Hf Hf O O O O Hf Hf O O O Hf O O Hf O Hf Hf O Hf O O O O Hf O O O O O O O O Al Al O O O Al O O O O Eu Al Al Al Eu O", "tags": "00011100100010000111001100100010110000110000111000011111110011111011111012211122112222122111112111222211121111111112222122222211112121212212222211111111111111111111", "positions_angstrom": [[5.39, 8.342, 5.997], [2.246, 3.444, 6.081], [2.34, 6.485, 8.065], [3.533, 6.86, 14.094], [8.904, 5.277, 10.667], [4.853, 5.782, 13.972], [1.194, 2.421, 5.363], [0.856, 8.887, 6.579], [8.756, 5.966, 12.088], [4.861, 2.137, 6.695], [2.404, 6.354, 6.436], [0.125, 1.775, 7.688], [9.812, 9.472, 10.543], [1.341, 10.381, 6.142], [5.27, 7.155, 8.312], [6.27, 3.005, 6.707], [5.158, 4.375, 8.556], [3.71, 2.678, 11.005], [1.661, 10.313, 13.479], [4.707, 5.956, 11.291], [3.773, 2.955, 5.788], [7.704, 4.504, 8.591], [9.392, 7.446, 12.265], [1.09, 3.332, 12.003], [3.962, 6.274, 6.067], [1.108, 8.76, 8.177], [2.934, 7.782, 10.035], [6.443, 4.4, 7.56], [5.823, 9.786, 6.611], [7.312, 9.922, 6.022], [7.704, 0.349, 10.607], [1.628, 7.661, 5.841], [5.666, 5.508, 12.508], [7.797, 0.867, 12.155], [0.986, 2.712, 8.668], [5.941, 8.342, 9.168], [6.418, 5.698, 6.568], [5.719, 9.681, 8.239], [0.988, 9.058, 12.646], [0.655, 7.315, 10.442], [4.353, 1.982, 8.246], [0.433, 1.247, 6.185], [5.031, 0.62, 6.137], [8.786, 10.09, 6.574], [10.493, 8.353, 11.487], [5.28, 8.419, 10.65], [3.64, 7.754, 12.708], [1.553, 7.498, 9.078], [9.752, 8.802, 6.311], [9.444, 0.815, 5.723], [1.853, 4.984, 5.746], [2.05, 2.24, 11.356], [9.306, 5.009, 9.084], [4.042, 7.489, 11.131], [6.275, 1.216, 12.646], [1.988, 0.967, 12.38], [7.728, 9.402, 14.442], [6.058, 2.696, 10.294], [0.121, 3.906, 9.316], [8.699, 10.322, 8.19], [7.546, 8.38, 9.496], [7.154, 6.073, 12.474], [5.654, 3.89, 12.81], [9.947, 6.215, 8.3], [1.623, 1.821, 9.858], [2.088, 3.343, 7.68], [0.558, 0.098, 14.755], [8.452, 9.748, 9.685], [4.807, 3.015, 9.389], [8.836, 2.098, 12.326], [6.219, 8.895, 14.406], [5.295, 6.881, 6.711], [8.917, 9.019, 17.662], [7.776, 0.548, 23.633], [7.448, 9.298, 21.819], [5.026, 2.389, 19.449], [4.916, 9.209, 19.438], [4.062, 2.742, 14.843], [10.217, 0.553, 23.582], [4.92, 9.304, 21.623], [6.337, 5.944, 17.957], [0.356, 2.064, 16.103], [1.086, 4.048, 22.108], [2.525, 4.047, 23.635], [4.967, 7.553, 23.581], [8.922, 5.798, 23.208], [8.91, 7.524, 19.805], [7.776, 4.048, 23.637], [2.199, 2.298, 21.82], [9.812, 2.231, 19.538], [10.193, 9.09, 16.017], [4.929, 0.182, 16.113], [7.602, 7.499, 18.311], [5.719, 0.525, 19.954], [2.526, 0.547, 23.634], [3.15, 9.697, 18.626], [10.445, 3.12, 14.529], [6.345, 2.152, 17.919], [7.448, 2.299, 21.821], [3.671, 5.797, 23.209], [3.672, 9.296, 23.208], [6.336, 4.05, 22.109], [0.876, 7.555, 16.299], [10.091, 5.758, 19.395], [9.992, 9.394, 19.493], [2.198, 9.298, 21.82], [6.108, 4.046, 20.019], [2.236, 1.23, 16.546], [1.193, 3.919, 16.529], [0.893, 3.989, 20.001], [9.537, 5.005, 13.164], [8.951, 4.009, 19.347], [3.147, 1.958, 18.984], [3.963, 4.313, 18.631], [7.447, 0.501, 17.507], [1.085, 0.548, 22.109], [8.922, 2.299, 23.21], [10.217, 4.053, 23.578], [10.171, 2.305, 21.624], [0.931, 7.821, 19.815], [7.777, 7.548, 23.634], [1.086, 7.548, 22.106], [8.922, 9.298, 23.209], [2.526, 7.547, 23.632], [10.17, 9.307, 21.622], [10.17, 5.807, 21.623], [5.051, 5.779, 19.452], [8.66, 0.539, 19.326], [0.776, 2.101, 18.212], [2.054, 3.806, 18.351], [2.198, 5.797, 21.82], [2.014, 7.839, 18.111], [6.336, 7.548, 22.108], [0.818, 0.47, 20.014], [6.335, 0.548, 22.108], [8.041, 10.494, 15.671], [7.449, 5.797, 21.822], [10.217, 7.553, 23.579], [3.804, 7.306, 18.919], [3.671, 2.297, 23.21], [4.921, 2.304, 21.626], [4.966, 4.052, 23.581], [4.967, 0.55, 23.58], [4.92, 5.807, 21.624], [6.176, 7.562, 19.987], [8.821, 8.232, 14.889], [1.385, 5.83, 18.336], [2.214, 5.978, 14.2], [2.023, 0.634, 18.39], [5.282, 3.914, 14.628], [6.655, 4.122, 15.581], [3.796, 7.831, 15.357], [8.254, 10.091, 13.081], [5.394, 2.433, 11.854], [0.804, 9.711, 17.819], [9.007, 2.053, 17.146], [8.978, 6.025, 17.671], [6.39, 9.231, 18.032], [0.434, 5.416, 15.068], [4.662, 9.334, 15.031], [10.017, 3.273, 12.811], [3.657, 1.206, 15.503], [7.544, 4.074, 17.429], [3.136, 10.281, 14.281]]}, "structure_after_r2SCAN": {"cell_angstrom": [10.5, 10.5, 29.0], "elements": "O Si O Si O O O Si Si Si Si O O O O O O O Si O O O O O O O O Si Si O O O Si Si Si Si O O O O O Si O Si Si O O Si O O O Si Si Si O O Si O O O O O O O O O O Si Si O O Si O O O Hf Hf O O O O Hf Hf O O Hf O O O Hf Hf O Hf O O O O O O Hf Hf Hf O Hf Hf O O O O O O O O O Hf Hf Hf O O O O Hf Hf O O O Hf O O Hf O Hf Hf O Hf O O O O Hf O O O O O O O O Al Al O O O Al O O O O Eu Al Al Al Eu O", "tags": "00011100100010000111001100100010110000110000111000011111110011111011111012211122112222122111112111222211121111111112222122222211112121212212222211111111111111111111", "positions_angstrom": [[5.39, 8.342, 5.997], [2.246, 3.444, 6.081], [2.34, 6.485, 8.065], [3.552, 6.768, 13.997], [8.906, 5.316, 10.589], [4.896, 5.748, 13.846], [1.194, 2.421, 5.363], [0.856, 8.887, 6.579], [8.759, 5.996, 11.995], [4.861, 2.137, 6.695], [2.404, 6.354, 6.436], [0.125, 1.775, 7.688], [9.813, 9.461, 10.485], [1.341, 10.381, 6.142], [5.27, 7.155, 8.312], [6.27, 3.005, 6.707], [5.158, 4.375, 8.556], [3.727, 2.758, 10.932], [1.796, 10.259, 13.238], [4.687, 6.021, 11.188], [3.773, 2.955, 5.788], [7.704, 4.504, 8.591], [9.422, 7.455, 12.228], [1.082, 3.243, 12.076], [3.962, 6.274, 6.067], [1.108, 8.76, 8.177], [2.895, 7.87, 10.052], [6.443, 4.4, 7.56], [5.823, 9.786, 6.611], [7.312, 9.922, 6.022], [7.652, 0.316, 10.528], [1.628, 7.661, 5.841], [5.702, 5.557, 12.34], [7.77, 0.826, 12.059], [0.986, 2.712, 8.668], [5.941, 8.342, 9.168], [6.418, 5.698, 6.568], [5.719, 9.681, 8.239], [1.052, 9.017, 12.497], [0.648, 7.24, 10.41], [4.353, 1.982, 8.246], [0.433, 1.247, 6.185], [5.031, 0.62, 6.137], [8.786, 10.09, 6.574], [10.493, 8.327, 11.39], [5.27, 8.489, 10.644], [3.685, 7.774, 12.702], [1.553, 7.498, 9.078], [9.752, 8.802, 6.311], [9.444, 0.815, 5.723], [1.853, 4.984, 5.746], [2.095, 2.276, 11.305], [9.32, 5.026, 9.007], [4.037, 7.551, 11.091], [6.268, 1.191, 12.61], [2.183, 0.941, 12.231], [7.706, 9.268, 14.23], [6.078, 2.584, 10.208], [0.121, 3.906, 9.316], [8.699, 10.322, 8.19], [7.545, 8.337, 9.493], [7.16, 6.175, 12.362], [5.715, 3.94, 12.541], [9.955, 6.217, 8.224], [1.627, 1.821, 9.847], [2.088, 3.343, 7.68], [0.664, 0.141, 14.454], [8.434, 9.715, 9.643], [4.812, 3.01, 9.366], [8.814, 2.046, 12.219], [6.213, 8.706, 14.15], [5.295, 6.881, 6.711], [9.142, 8.971, 17.262], [8.088, 0.404, 23.03], [7.76, 9.154, 21.217], [5.298, 2.278, 18.869], [5.161, 9.006, 18.856], [4.154, 2.642, 14.397], [10.528, 0.409, 22.979], [5.231, 9.161, 21.021], [6.7, 5.77, 17.419], [0.525, 1.943, 15.745], [1.397, 3.904, 21.506], [2.837, 3.903, 23.032], [5.278, 7.409, 22.979], [9.233, 5.655, 22.606], [9.212, 7.324, 19.211], [8.088, 3.904, 23.034], [2.51, 2.154, 21.218], [10.017, 2.068, 18.994], [10.291, 9.066, 15.576], [5.044, 0.078, 15.825], [7.911, 7.334, 17.723], [6.055, 0.356, 19.269], [2.838, 0.404, 23.032], [3.385, 9.537, 18.099], [10.116, 3.091, 14.496], [6.619, 2.054, 17.399], [7.76, 2.156, 21.218], [3.982, 5.654, 22.607], [3.983, 9.153, 22.606], [6.647, 3.906, 21.507], [0.985, 7.575, 15.78], [10.474, 5.652, 18.792], [10.312, 9.227, 18.954], [2.51, 9.154, 21.217], [6.392, 3.908, 19.46], [2.451, 1.16, 16.139], [1.482, 3.719, 16.004], [1.296, 3.998, 19.43], [9.507, 4.997, 13.055], [9.325, 3.916, 18.813], [3.422, 1.828, 18.485], [4.304, 4.151, 18.013], [7.609, 0.32, 17.271], [1.396, 0.405, 21.506], [9.234, 2.155, 22.607], [10.528, 3.91, 22.976], [10.482, 2.162, 21.022], [1.233, 7.635, 19.188], [8.088, 7.404, 23.031], [1.397, 7.405, 21.504], [9.233, 9.154, 22.606], [2.837, 7.403, 23.03], [10.481, 9.164, 21.02], [10.481, 5.663, 21.02], [5.368, 5.631, 18.85], [8.921, 0.345, 19.008], [1.042, 2.034, 17.779], [2.378, 3.659, 17.774], [2.51, 5.653, 21.217], [2.349, 7.74, 17.412], [6.647, 7.405, 21.506], [1.134, 0.31, 19.453], [6.646, 0.404, 21.505], [8.039, 10.402, 15.4], [7.76, 5.654, 21.22], [10.528, 7.41, 22.976], [4.105, 7.158, 18.348], [3.982, 2.154, 22.608], [5.232, 2.16, 21.023], [5.278, 3.909, 22.978], [5.278, 0.406, 22.978], [5.231, 5.663, 21.022], [6.478, 7.396, 19.414], [8.779, 8.104, 14.738], [1.708, 5.727, 17.6], [2.281, 5.856, 14.034], [2.279, 0.508, 17.894], [5.31, 3.89, 14.309], [6.756, 4.032, 15.115], [3.776, 7.734, 15.338], [8.254, 9.995, 12.903], [5.406, 2.396, 11.765], [1.04, 9.627, 17.272], [9.262, 1.78, 16.897], [9.382, 5.891, 17.016], [6.606, 8.971, 17.462], [0.405, 5.412, 14.951], [4.701, 9.206, 14.804], [9.928, 3.256, 12.731], [3.853, 1.116, 15.121], [7.922, 3.868, 16.79], [3.25, 10.129, 14.041]]}, "run_times": ["melt and quench of 2 cells with the learned potential PET-MAD, 64 runs (164 atoms): 3,118 to 6,490 s each on 4 vCPUs (AMD EPYC).", "r²SCAN relaxation in VASP, 128 runs (164 atoms): 824 to 10,440 s each on 16 vCPUs (AMD EPYC, Intel Xeon).", "HSE06 single point in VASP, 4 runs (164 atoms): 1,146 to 2,116 s each on 16 vCPUs (AMD EPYC)."]}